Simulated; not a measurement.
{"series": "A molecule breaks one of a surface atom's bonds (the etchant: HF; the surface: α-quartz SiO₂(0001) with 9.7 geminal silanols per nm²; the site: 1; the bond: to OH; the atom's end groups: F(OH); the atom's bonds to the solid: 2)", "what_changes": "the proton's relay", "about": "These values are gathered from the members' own records, and the series may have further members that aren't given here. A pair of members is compared in the methods that have both. The methods disagree on it if two put it in opposite orders, each by more than any stated margin, and it's otherwise too close to tell if one is within that margin. Signs are counted likewise. A percentage is null where the mean size is within the margin. Agreement between methods doesn't show that they're right.", "quantities": [{"quantity": "the barrier from the lowest earlier minimum on the surface to the saddle, in eV"}, {"quantity": "the largest rise on the whole way from the reactants to the products, any desorption included, in eV", "methods_and_checks": ["Plane-wave PAW DFT on slabs in VASP 6.6.1, with no zero-point terms. A learned potential proposed the structures, r²SCAN+rVV10 converged them, and any other method is a single point on those. Where 17 saddles from the same search were set against experiments, mostly for small molecules on silicon and metals, r²SCAN+rVV10's energy from the gas was off by 0.38 eV on average (70% of their mean size), and too low in 16. Against seven measured activation energies of eliminations from silanes, halodisilanes and germanes in the gas, r²SCAN+rVV10 with zero-point terms was off by 0.18 eV on average (8%), and missed our mark on the changes between like reactions (0.28 eV off, or about 100% of their mean size). On those molecules ωB97M-V (7%) and CCSD(T) (5%) met our marks. The highest step of one atom's removal didn't predict the measured activation energies of eight whole etches of Si and SiO₂, and missed our mark. Three of those, all by halogens or their atoms, had a stage for which no path to a stable product was found, and the other five were off by 0.8 eV on average (about 80%). These checks, and any counts of repeated searches, are from calculations in our DFT code, another code. The quickest 26 of 28 steps that were searched afresh in both codes had the same sort of outcome, though in one a search found only a part of the path. Their r²SCAN+rVV10 barriers and other energies differed by a mean 0.018 eV (under 2%), and by at most 0.05 eV but for two reaction energies (0.13 and 0.28 eV), whose searches probably found different products. The other 2 weren't compared. RPBE has no dispersion term, so can put a state that dispersion binds, as it does a large adsorbed molecule, far too high. The methods' agreement is therefore also counted without it. A value “on a cluster” is a hybrid's on the slab, corrected to the named method on a cluster that is cut from it, and so isn't independent of that hybrid's."]}, {"quantity": "the saddle's energy from the gas, in eV"}, {"quantity": "the adsorption energy, in eV", "methods_and_checks": ["Plane-wave PAW DFT on slabs in VASP 6.6.1, with no zero-point terms. A learned potential proposed the structures, r²SCAN+rVV10 converged them, and any other method is a single point on those. Where 17 saddles from the same search were set against experiments, mostly for small molecules on silicon and metals, r²SCAN+rVV10's energy from the gas was off by 0.38 eV on average (70% of their mean size), and too low in 16. Against seven measured activation energies of eliminations from silanes, halodisilanes and germanes in the gas, r²SCAN+rVV10 with zero-point terms was off by 0.18 eV on average (8%), and missed our mark on the changes between like reactions (0.28 eV off, or about 100% of their mean size). On those molecules ωB97M-V (7%) and CCSD(T) (5%) met our marks. The highest step of one atom's removal didn't predict the measured activation energies of eight whole etches of Si and SiO₂, and missed our mark. Three of those, all by halogens or their atoms, had a stage for which no path to a stable product was found, and the other five were off by 0.8 eV on average (about 80%). These checks, and any counts of repeated searches, are from calculations in our DFT code, another code. The quickest 26 of 28 steps that were searched afresh in both codes had the same sort of outcome, though in one a search found only a part of the path. Their r²SCAN+rVV10 barriers and other energies differed by a mean 0.018 eV (under 2%), and by at most 0.05 eV but for two reaction energies (0.13 and 0.28 eV), whose searches probably found different products. The other 2 weren't compared. RPBE has no dispersion term, so can put a state that dispersion binds, as it does a large adsorbed molecule, far too high. The methods' agreement is therefore also counted without it. A value “on a cluster” is a hybrid's on the slab, corrected to the named method on a cluster that is cut from it, and so isn't independent of that hybrid's."], "agreement": {"margin": 0.03, "all methods but RPBE and CCSD(T) on a cluster and ωB97M-V on a cluster": {"on_each_pair's_order": {"agree": 6, "disagree": 0}}, "all methods": {"on_each_pair's_order": {"agree": 5, "disagree": 0, "too_close_to_tell": 1}}, "HSE06-D3(BJ) against r²SCAN+rVV10": {"on_each_pair's_order": {"agree": 6, "disagree": 0}, "mean_difference": 0.0875, "mean_absolute_difference_as_percent_of_the_mean_size": 8.0}, "rev-vdW-DF2 against r²SCAN+rVV10": {"on_each_pair's_order": {"agree": 6, "disagree": 0}, "mean_difference": 0.075, "mean_absolute_difference_as_percent_of_the_mean_size": 6.9}, "RPBE against r²SCAN+rVV10": {"on_each_pair's_order": {"agree": 5, "disagree": 0, "too_close_to_tell": 1}, "mean_difference": 0.547, "mean_absolute_difference_as_percent_of_the_mean_size": 50.2}, "CCSD(T) on a cluster against r²SCAN+rVV10": {"on_each_pair's_order": {"agree": 3, "disagree": 0}, "mean_difference": 0.21, "mean_absolute_difference_as_percent_of_the_mean_size": 20.0}, "ωB97M-V on a cluster against r²SCAN+rVV10": {"on_each_pair's_order": {"agree": 3, "disagree": 0}, "mean_difference": 0.143, "mean_absolute_difference_as_percent_of_the_mean_size": 13.7}}}, {"quantity": "the reaction energy, in eV", "methods_and_checks": ["Plane-wave PAW DFT on slabs in VASP 6.6.1, with no zero-point terms. A learned potential proposed the structures, r²SCAN+rVV10 converged them, and any other method is a single point on those. Where 17 saddles from the same search were set against experiments, mostly for small molecules on silicon and metals, r²SCAN+rVV10's energy from the gas was off by 0.38 eV on average (70% of their mean size), and too low in 16. Against seven measured activation energies of eliminations from silanes, halodisilanes and germanes in the gas, r²SCAN+rVV10 with zero-point terms was off by 0.18 eV on average (8%), and missed our mark on the changes between like reactions (0.28 eV off, or about 100% of their mean size). On those molecules ωB97M-V (7%) and CCSD(T) (5%) met our marks. The highest step of one atom's removal didn't predict the measured activation energies of eight whole etches of Si and SiO₂, and missed our mark. Three of those, all by halogens or their atoms, had a stage for which no path to a stable product was found, and the other five were off by 0.8 eV on average (about 80%). These checks, and any counts of repeated searches, are from calculations in our DFT code, another code. The quickest 26 of 28 steps that were searched afresh in both codes had the same sort of outcome, though in one a search found only a part of the path. Their r²SCAN+rVV10 barriers and other energies differed by a mean 0.018 eV (under 2%), and by at most 0.05 eV but for two reaction energies (0.13 and 0.28 eV), whose searches probably found different products. The other 2 weren't compared. RPBE has no dispersion term, so can put a state that dispersion binds, as it does a large adsorbed molecule, far too high. The methods' agreement is therefore also counted without it. A value “on a cluster” is a hybrid's on the slab, corrected to the named method on a cluster that is cut from it, and so isn't independent of that hybrid's. A relay comes back unchanged, so it can't change this energy. Any differences here only show which forms of the surface and the product each case's search found."], "agreement": {"margin": 0.03, "all methods but CCSD(T) on a cluster and RPBE and ωB97M-V on a cluster": {"on_each_pair's_order": {"agree": 0, "disagree": 0, "too_close_to_tell": 6}}, "all methods": {"on_each_pair's_order": {"agree": 0, "disagree": 0, "too_close_to_tell": 6}}, "HSE06-D3(BJ) against r²SCAN+rVV10": {"on_each_pair's_order": {"agree": 0, "disagree": 0, "too_close_to_tell": 6}, "mean_difference": 0.03, "mean_absolute_difference_as_percent_of_the_mean_size": 33.3}, "rev-vdW-DF2 against r²SCAN+rVV10": {"on_each_pair's_order": {"agree": 0, "disagree": 0, "too_close_to_tell": 6}, "mean_difference": 0.0325, "mean_absolute_difference_as_percent_of_the_mean_size": 36.1}, "CCSD(T) on a cluster against r²SCAN+rVV10": {"on_each_pair's_order": {"agree": 0, "disagree": 0, "too_close_to_tell": 6}, "mean_difference": 0.0, "mean_absolute_difference_as_percent_of_the_mean_size": 0.0}, "RPBE against r²SCAN+rVV10": {"on_each_pair's_order": {"agree": 0, "disagree": 0, "too_close_to_tell": 6}, "mean_difference": -0.17, "mean_absolute_difference_as_percent_of_the_mean_size": 188.9}, "ωB97M-V on a cluster against r²SCAN+rVV10": {"on_each_pair's_order": {"agree": 0, "disagree": 0, "too_close_to_tell": 6}, "mean_difference": 0.02, "mean_absolute_difference_as_percent_of_the_mean_size": 22.2}}}]}